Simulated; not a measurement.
{"step": "NbI5* → NbI4* + I*", "covered_by": "Cl*, 12 in the cell, or 7.8 a nm²", "face": "NbSi₂(10-12)", "about": "Part of a network of reactions for the thermal atomic layer deposition of NbSi2 on itself. The slab was cut from the crystal at rev-vdW-DF2's lattice (a = 4.810, c = 6.607 Å), and is 7.6 Å thick, with its lowest 52% of atoms held and Si outermost. In rev-vdW-DF2 it had the lowest surface energy, by only 1 to 3%, of 24 endings of 6 low-index faces that aren't polar, each in its smallest cell, at chemical potentials midway between those of the film's equilibria with its two neighbouring solids. In rev-vdW-DF2's tests of this slab with Cl, CO and an adatom, a finer k-mesh than the energies' moved an energy of adsorption by up to 0.006 eV (0.5%), a wider cell (where the site was the same) by 0.01 eV (1.0%), and more held layers by 0.03 eV (2.5%), where the percentages are of those energies' mean size.", "method": "Plane-wave PAW DFT in our DFT code. rev-vdW-DF2 made the structures and vibrations, from starts that learned potentials proposed, and r²SCAN+rVV10, optB88-vdW and RPBE are single points on those structures. optB88-vdW is close kin to rev-vdW-DF2, so their agreement shows little. RPBE has no dispersion, so it binds large fragments too weakly, to the slab and to each other. A star marks what is adsorbed. Energies are electronic, with no zero-point energy unless they say so. PET-MAD ran with D3 dispersion. The slab is Nb27Si60, with its lowest 45 atoms held, in a cell of 1.53 nm² by 30 Å, with a dipole correction. Its k-mesh is 2×2 shifted for structures and 3×3 shifted for energies, which are extrapolated from a Gaussian smearing of 0.2 eV. Each energy had a search for lower electronic states. rev-vdW-DF2's also tested for a magnet, and the other methods have spin only where it found one. In a bond or a structure the slab's atoms are marked (s) and the layer's (l), and z is from the slab's highest atom under the layer alone. Atoms count as bonded within 1.22 times the sum of their covalent radii plus 0.1 Å, and hollows of different stacking aren't told apart. Wavenumbers are with the slab held still, so by the reduced mass the stretch of a bond to one of its atoms is too low, by up to about half where that atom is much the lighter. The layer is held still too, so the stretch of a heavy atom's bond to one of its light atoms can be several times too low. The layer's copies are spectators, and whatever the equation names is added to them. Every structure has that same count, which stay whole on the slab but are arranged anew, and its energy is taken against the layer alone, as its own search arranged it, which needn't be the lowest way. What is added can squeeze the spectators into the rest of a small cell, which can cost more than on a wide face at this coverage. Only a metal atom that is added, bare or in a complex, may bond to spectators, and not if one of its ligands is their like. Any other bond to one counts as another species, and so as another step. Whether such a layer would form, or last at a process's temperature, isn't tested here. Each reactant and product is at its lowest found, in a cell of its own with the whole layer. But NbI5* was sought by landing the free molecule, so a lower form may lie behind a barrier. A path may pass through such a form, and the values still count from the given one.", "the_layer_alone_in_rev-vdW-DF2": {"copies_by_their_bonds": {"Cl to 1 Nb and 1 Si": 6, "Cl to 1 Si": 5, "Cl to 1 Nb": 1}, "it_rebuilds_the_face": "It moves atoms of the slab by up to about 1.1 Å."}, "search": "The learned potential PET-MAD began 18 scans and 40 guesses with the bonds half made, tried tops in 64 further arrangements of the spectators, and refined the lowest. DFT tried 4 of its lowest paths, and a lower one may exist. Moves between sites, of the spectators too, are taken to be faster than the step.", "known_errors": ["Against 15 barriers of small molecules on Ru, Rh, Ir and NiAl, derived from measurements (three are those of functionals that match molecular beams, one of them RPBE), the mean absolute error was 0.41 eV (46% of the mean size) in rev-vdW-DF2, 0.50 (55%) in r²SCAN+rVV10, 0.35 (39%) in optB88-vdW and 0.16 (18%) in RPBE. On average rev-vdW-DF2 put the 7 from the gas 0.56 eV (77%) too low, the 5 splittings on the surface 0.29 eV (31%) too low and the 3 recombinations 0.28 eV (22%) too high. In rev-vdW-DF2, 29 differences between them of over 0.2 eV (0.87 on average) were 58% off, and 86% had the right sign. So rev-vdW-DF2 missed our pass mark (0.2 eV and 25%, with differences under 50% off and 85% right in sign). RPBE met it. Trends between faces are barely tested. No measured case had a halogen, a precursor or a large ligand, or was on Mo or a silicide.", "In all 26 whole reactions that were checked against tabulated enthalpies (of metal halides, carbonyls and RuO₄), all four methods put the way from the gaseous precursor to the film too far uphill, by a mean 1.6 to 1.9 eV a molecule (47% to 57% of the mean size). Their spread doesn't show this error, and how it's shared among the steps is unknown.", "That check is of clean faces. Among spectators only two values were checked, water's binding among O on Ru and CO's barrier to burning among O on Rh (with 0.44 of a layer, against the measured 0.5), and the mean absolute error was 0.18 eV (20% of the mean size) in rev-vdW-DF2, 0.33 (37%) in r²SCAN+rVV10, 0.18 (21%) in optB88-vdW and 0.27 (30%) in RPBE. These are too few for a pass.", "A lower arrangement may exist. A fragment that is no step's reactant has seldom had such a start.", "Of 161 random states and tops on covered faces, a search twice as long from another seed found one lower by over 0.1 eV for 29 (18%), by 1.12 eV at most, and only a higher one for 25. It found one for 1 of the 2 that had none.", "In 14 random cases with no spin in the narrower cells, VASP's r²SCAN+rVV10 gave the saddles' heights over their two ends within 0.008 eV of this program's on average (1.0% of their mean size), and 0.04 eV at worst."], "outcome": "On the lowest proposed path DFT found no saddle, and its start relaxed straight to the products. The top is no stationary point: DFT relaxed it with its reacting coordinates held where PET-MAD's path was highest, and with springs on any other bond within the adsorbate that was about to part.", "top_above_the_reactants_eV": {"covered": {"r²SCAN+rVV10": -0.06, "optB88-vdW": 0.1, "RPBE": 0.37}}, "top_above_the_free_molecule_eV": {"covered": {"r²SCAN+rVV10": -0.72, "optB88-vdW": -0.75, "RPBE": 0.77, "signs": "differ, but only by RPBE's"}, "clean": {"rev-vdW-DF2": -3.48, "r²SCAN+rVV10": -3.56, "optB88-vdW": -3.24, "RPBE": -1.24}}, "rates": {"about": "By transition-state theory, at kT/h over the highest in free energy of the top and the two sides, with no tunnelling, diffusion or count of equivalent paths. Where two fragments meet, a constant is per site, and is to be multiplied by both coverages. The adsorbate's atoms vibrate harmonically on a rigid slab, with imaginary modes and those under 50 cm⁻¹ raised to that, which understates the entropy of what is loosely bound. They leave out the layer's own vibrations and the entropy of its arrangements. The products apart have no energy here, so no rise to them is counted.", "°C": [200, 300, 400], "forward": {"rev-vdW-DF2_zero_point_change_to_the_top_eV": 0.0, "rev-vdW-DF2_prefactor_over_the_top_at_300_°C_per_s": "4.2e+12", "log10_rate_constant_per_s": {"rev-vdW-DF2": [11.2, 11.4, 11.6], "r²SCAN+rVV10": [13.0, 13.1, 13.1], "optB88-vdW": [11.6, 11.8, 11.9], "RPBE": [8.7, 9.4, 9.9], "range": [4.3, 3.7, 3.2], "range_without_RPBE": [1.8, 1.7, 1.5]}}, "from_the_gas": {"about": "Of an ideal gas that is trapped at every collision, and then either leaves or takes this step, on 15 sites a nm². It assumes a free way to where the path begins, which may be a ready hole in the layer, so the real chance may be orders of magnitude lower.", "collisions_per_site_and_s_at_10_Pa": [3000.0, 2700.0, 2500.0], "log10_chance_per_collision_if_the_way_in_is_free": {"rev-vdW-DF2": [-0.8, -1.5, -1.9], "r²SCAN+rVV10": [0.0, -0.1, -0.4], "optB88-vdW": [0.0, 0.0, -0.2], "RPBE": [-14.0, -12.4, -11.2], "range": [14.0, 12.4, 11.0], "range_without_RPBE": [0.8, 1.5, 1.7]}}}, "in_rev-vdW-DF2": {"apart": {"NbI5*": "it lies clear of the slab"}, "along_the_path": {"top": {"eV_against_the_top_on_the_structures_mesh": 0.0, "parting_Nb1–I6_Å": 4.31, "bonded": "I to 1 Nb and 1 Si"}, "after": {"eV_against_the_top_on_the_structures_mesh": -0.01, "parting_Nb1–I6_Å": 4.28, "bonded": "I to 1 Nb and 1 Si"}}, "at_the_top": {"bonds_to_the_slab_Å": {"I6–Si(s)": [2.56], "I6–Nb(s)": [3.02]}, "own_bonds_Å": {"Nb1–I2": 2.62, "Nb1–I3": 2.62, "Nb1–I4": 2.61, "Nb1–I5": 2.62}, "bader_charge_e": -0.11, "bader_charges_e": {"Nb1": 1.47, "I2": -0.33, "I3": -0.32, "I4": -0.28, "I5": -0.31, "I6": -0.34}, "work_function_eV": {"the_layer_alone": 5.55, "with_it": 4.79}, "moment_of_the_cell_μB": 0.79, "wavenumbers_cm-1": "2 8 11 20 22 24 44 46 48 52 56 58 73 131 160 255 262 264", "to_the_nearest_spectators_Å": ["I6–Cl(l) 3.65", "I4–Cl(l) 3.68", "I5–Cl(l) 3.83"], "structure_Å": "Nb1 0.00 0.00 5.51; I2 -0.06 0.65 8.05; I3 -0.29 -2.60 5.34; I4 -1.98 1.23 4.35; I5 2.30 0.81 4.56; I6 1.08 -1.82 1.76; Nb(s) 0.63 -2.94 -1.01; Si(s) 1.46 -0.54 -0.43; Cl(l) -1.60 -4.29 1.91; Cl(l) -1.00 1.42 0.80; Cl(l) 2.33 1.90 0.89"}}, "notes": ["NbI5* is bound differently on the clean face (Nb to 2 Nb and 4 Si; I to 1 Nb and 1 Si; I to 1 Nb; I to 1 Si (×2)), so the two faces' values are of unlike states.", "The two faces' tops are bound in unlike ways, so their difference includes a change of path.", "Where a top lies below the reactants or the products, the barrier is only the rise to the higher of those.", "In RPBE the reactant lies above the free molecule at this structure, so barriers and rates from that state mean little there."], "doubts": ["The barrier to getting through the layer from the gas has no estimate here, and may be what limits this step.", "Some of these results are doubtful; see the notes after them."], "notes_on_the_results": {"doubts": ["NbI5*, with the layer, moves an atom of the slab by about 1.1 Å, so it doesn't simply lie on the face as that was cut.", "In rev-vdW-DF2 2 of 5 starts of NbI5* didn't stay as they were. The lowest of those became NbI4* + I*, 0.04 eV above the given state, which may be short-lived.", "On PET-MAD 17 of 112 starts of NbI5* broke up, so it may split where it reaches the slab, as most of those starts put it in a ready hole in the layer. Its state is only the lowest that stayed whole.", "In rev-vdW-DF2 3 of 6 starts of NbI5* on the clean face didn't stay as they were. The lowest of those became NbI3* + 2 I*, 0.77 eV below the given state, which may be short-lived.", "On PET-MAD 36 of 112 starts of NbI5* on the clean face broke up, so it may split as it lands. Its state is only the lowest that stayed whole.", "The top, with the layer, moves an atom of the slab by about 1.34 Å, so it doesn't simply lie on the face as that was cut.", "Another path has a saddle in rev-vdW-DF2, at +0.71 eV from this top."]}, "run_times": ["a search for a fragment's layers with the learned potential PET-MAD (107 atoms): 3,596 s on 16 vCPUs (AMD EPYC).", "anneals by molecular dynamics, and relaxations with a learned potential, and not DFT (99 atoms): 92 s on one shared H100.", "relaxations with a learned potential, and not DFT (99 atoms): 1 s on one shared H100.", "rev-vdW-DF2 relaxation of a slab in our DFT code, 5 runs (99 atoms): 76 to 149 s each on 16 vCPUs (AMD EPYC, Intel Xeon).", "rev-vdW-DF2 single point on a slab in our DFT code, with a search for lower electronic states, 3 runs (99 atoms): 26 to 258 s each on 16 vCPUs (AMD EPYC).", "a search for a fragment's poses with the learned potential PET-MAD (93 atoms): 840 s on 16 vCPUs (AMD EPYC).", "a search for a step's saddles with the learned potential PET-MAD, 2 runs (93 to 105 atoms): 504 to 1,873 s each on 16 vCPUs (AMD EPYC, Intel Xeon).", "a search for a fragment's poses among spectators with the learned potential PET-MAD (105 atoms): 669 s on 16 vCPUs (AMD EPYC).", "rev-vdW-DF2 search for a saddle and its ends in our DFT code, with the learned potential PET-MAD choosing the steps (105 atoms): 2,274 s on 16 vCPUs (AMD EPYC).", "r²SCAN+rVV10 single point on a slab in our DFT code, with a search for lower electronic states (99 atoms): 144 s on 16 vCPUs (AMD EPYC).", "optB88-vdW single point on a slab in our DFT code, with a search for lower electronic states (99 atoms): 56 s on 16 vCPUs (AMD EPYC).", "RPBE single point on a slab in our DFT code, with a search for lower electronic states (99 atoms): 125 s on 16 vCPUs (Intel Xeon).", "rev-vdW-DF2 single point on a slab in our DFT code, with a search for lower electronic states (105 atoms): 373 s on 32 vCPUs (Intel Xeon).", "r²SCAN+rVV10 single point on a slab in our DFT code, with a search for lower electronic states (105 atoms): 334 s on 32 vCPUs (AMD EPYC).", "optB88-vdW single point on a slab in our DFT code, with a search for lower electronic states (105 atoms): 179 s on 32 vCPUs (AMD EPYC).", "RPBE single point on a slab in our DFT code, with a search for lower electronic states (105 atoms): 129 s on 32 vCPUs (AMD EPYC).", "rev-vdW-DF2 force constants of an adsorbate by finite differences in our DFT code (105 atoms): 2,205 s on 16 vCPUs (Intel Xeon)."]}